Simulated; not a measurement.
{"material": "amorphous Si₀.₈Hf₀.₂O₂ on monolayer WSe₂", "family": "amorphous insulators on monolayer channels", "design": {"channel": "WSe2", "host": "Si", "guest": "Hf", "share": 0.2, "nitrogen": 0}, "what": "one periodic stack of amorphous Si₀.₈Hf₀.₂O₂ and monolayer WSe₂, with two interfaces", "formula": "Hf9W12H8O94Se24Si36", "method": "A stack is periodic, with one perfect trigonal prismatic sheet of 12 formula units between the two faces of a film of the insulator. The film was melted and quenched alone by the learned potential PET-MAD, with every mass set to 25 u, and four hydrogens on each face, which extra anions balance (two H₂O in an oxide). Restraints kept it within 21 Å, the anions apart, and each hydrogen on an anion near its face. That potential, with D3's dispersion, laid the sheet on the film and set the stack's height. Then r²SCAN+rVV10 relaxed its atoms for up to about eight steps at Γ, and r²SCAN at one other k-point lined up the sheet and the film's middle by the potentials at their atoms. The insulator's edges are medians over 6 cells of the glass alone, which PET-MAD quenched and r²SCAN relaxed. They are from PBE0 with 1/ε∞ of exact exchange, in one snapshot of PET-MAD's zero-point and 300 K vibrations. The sheet is cut from the 2H crystal, as r²SCAN+rVV10 relaxes that. Its edges are the free sheet's in HSE06, each moved as spin–orbit coupling moves r²SCAN's. The code is our DFT code, but for the crystal, the spin–orbit shifts and the glass's ε∞, which are VASP's.", "check_against_measurements": {"summary": "This method failed its check, against 20 barriers for holes by photoemission on MoS₂ and WS₂ of one or more layers. A change of insulator was 1.31 eV off (root mean square), where 0.5 was allowed and predicting no change gives 1.28. The values were 1.0 eV off, and the worst, one each of TiO₂ and ZnO, 2.5 eV. Three changes of channel on silica were 0.95 eV off, against 0.57. Six conduction edges by internal photoemission were from 0.4 eV too low to 1.4 eV too high. These figures are from before hydrogen was tethered to the anions in the melt. The channel's gap, which the barrier for electrons subtracts, is unchecked, as are the density, the permittivity and the bonds.", "properties": {}}, "caveats": ["The barriers rest on the dipoles of the film's faces, which the potential and the assumed amount of hydrogen set, and the standard errors leave that out. The potential feels no long-range field, and nothing keeps a film unpolarised. So a stack's barriers are for the film's middle, between faces whose own can differ by 2 eV. An insulator that is grown on a sheet may meet it quite differently, and its screening of the sheet's gap isn't included.", "A stack has a gap if r²SCAN gives it over 0.3 eV at its one k-point. The others are averaged in, and the mean is unsound if they are the majority.", "By our own rule, a cell is partly crystallised if its cations' strongest Bragg peak is over half a perfect crystal's. Glassy ones have 0.15 to 0.4 of it, and some lie between.", "The hybrid's gaps of these glasses can miss those of real films by about 2 eV either way. Silica's is 9.9 eV against a measured 8.9 (Afanas'ev and Stesmans, 2000).", "The quick quench leaves defects in some films, such as molecules of water, or silicon with under four anions."], "against_photoemission": "This very pair wasn't compared. In the check's SiO₂ on multilayer WSe₂, the insulator's conduction edge over the channel's valence edge is 0.41 eV below one group's measured value. This design may miss by another amount.", "this_stack": {"electron_barrier_ev": 1.993, "hole_barrier_ev": 5.2, "r2scan_gap_at_one_k_point_ev": 2.284}, "mean_of_all_stacks": {"electron_barrier_ev": 2.256, "hole_barrier_ev": 4.937, "percent_with_a_gap": 93.75}, "partly_crystallised": false, "strongest_bragg_peak_of_the_cations": 0.214, "closest_pair_across_without_hydrogen": {"atoms": "Se–O", "angstrom": 3.08}, "hydrogens_on_no_anion": 0, "oxygens_with_two_or_more_hydrogens": 1, "silicons_with_under_four_anions": 0, "quench_ps": 13.8, "structure_from_learned_potential": {"lattice_angstrom": [[11.424, 0.0, 0.0], [-5.712, 9.894, 0.0], [0.0, 0.0, 26.677]], "sites_fractional": [["W", 0.1493, 0.68, 0.0724], ["Se", 0.8165, 0.3462, 0.0103], ["Se", 0.8158, 0.3466, 0.1352], ["W", 0.3153, 0.0129, 0.0721], ["Se", 0.9822, 0.6793, 0.0102], ["Se", 0.983, 0.6798, 0.1346], ["W", 0.1484, 0.1792, 0.0726], ["Se", 0.8147, 0.8456, 0.0106], ["Se", 0.8157, 0.8454, 0.1353], ["W", 0.3151, 0.5129, 0.0732], ["Se", 0.9817, 0.179, 0.0107], ["Se", 0.9828, 0.18, 0.1352], ["W", 0.4822, 0.8469, 0.0734], ["Se", 0.1492, 0.5127, 0.0107], ["Se", 0.1488, 0.5136, 0.1352], ["W", 0.4824, 0.3461, 0.0723], ["Se", 0.1478, 0.0127, 0.0103], ["Se", 0.1492, 0.0127, 0.1348], ["W", 0.6487, 0.6792, 0.0732], ["Se", 0.3154, 0.3468, 0.0103], ["Se", 0.3157, 0.3456, 0.1345], ["W", 0.8158, 0.0127, 0.0732], ["Se", 0.4815, 0.6804, 0.0118], ["Se", 0.4819, 0.6794, 0.1356], ["W", 0.6497, 0.1795, 0.0727], ["Se", 0.3164, 0.8462, 0.0101], ["Se", 0.3147, 0.8478, 0.1343], ["W", 0.8158, 0.5127, 0.0728], ["Se", 0.4832, 0.1796, 0.01], ["Se", 0.482, 0.179, 0.1345], ["W", 0.982, 0.8459, 0.0726], ["Se", 0.6495, 0.5133, 0.0106], ["Se", 0.6485, 0.5119, 0.1349], ["W", 0.9824, 0.3461, 0.0728], ["Se", 0.6493, 0.0123, 0.0107], ["Se", 0.6493, 0.0134, 0.1356], ["Hf", 0.4024, 0.9302, 0.7276], ["O", 0.3445, 0.7749, 0.239], ["O", 0.5653, 0.7642, 0.5447], ["O", 0.7605, 0.0842, 0.4155], ["O", 0.6959, 0.252, 0.3681], ["Si", 0.2484, 0.5837, 0.7217], ["Si", 0.0521, 0.5872, 0.577], ["O", 0.6201, 0.0313, 0.5208], ["Si", 0.9421, 0.8504, 0.6653], ["Hf", 0.168, 0.3454, 0.572], ["Si", 0.4972, 0.8385, 0.3483], ["O", 0.5568, 0.7943, 0.3002], ["O", 0.0759, 0.9145, 0.6265], ["Si", 0.9386, 0.1188, 0.6664], ["O", 0.5549, 0.5867, 0.4363], ["O", 0.4487, 0.3961, 0.3693], ["O", 0.4395, 0.1354, 0.7583], ["Si", 0.8242, 0.4215, 0.8095], ["O", 0.228, 0.3179, 0.4925], ["O", 0.1854, 0.9623, 0.3722], ["Si", 0.9194, 0.9782, 0.2961], ["O", 0.9111, 0.7039, 0.3883], ["O", 0.2177, 0.1329, 0.7144], ["O", 0.3378, 0.4336, 0.8718], ["O", 0.1084, 0.6577, 0.2862], ["Si", 0.5489, 0.4497, 0.4163], ["O", 0.0892, 0.472, 0.7233], ["O", 0.1186, 0.692, 0.5302], ["O", 0.4491, 0.1355, 0.5297], ["O", 0.5385, 0.7933, 0.4003], ["O", 0.2574, 0.1094, 0.4533], ["O", 0.2291, 0.9305, 0.7619], ["O", 0.9189, 0.9693, 0.6843], ["O", 0.5392, 0.6186, 0.8145], ["O", 0.289, 0.9518, 0.6636], ["O", 0.4555, 0.3598, 0.761], ["Hf", 0.245, 0.1244, 0.6402], ["O", 0.3563, 0.5064, 0.5644], ["O", 0.2649, 0.2193, 0.5755], ["O", 0.0819, 0.195, 0.6352], ["Si", 0.6518, 0.722, 0.297], ["O", 0.1062, 0.6889, 0.6269], ["O", 0.8005, 0.086, 0.6373], ["Si", 0.2427, 0.7567, 0.4912], ["Si", 0.887, 0.7642, 0.4424], ["O", 0.2341, 0.9785, 0.8939], ["Si", 0.5163, 0.61, 0.5659], ["O", 0.6556, 0.2087, 0.6261], ["O", 0.0082, 0.1334, 0.4345], ["O", 0.8329, 0.5833, 0.2363], ["Si", 0.5285, 0.8852, 0.548], ["O", 0.3885, 0.6887, 0.8686], ["O", 0.0442, 0.3487, 0.9008], ["Si", 0.1398, 0.0158, 0.8595], ["O", 0.5171, 0.3614, 0.4665], ["Si", 0.5561, 0.2993, 0.759], ["Si", 0.9244, 0.2391, 0.2926], ["O", 0.0239, 0.7916, 0.7027], ["O", 0.2318, 0.1265, 0.8148], ["Si", 0.1409, 0.8223, 0.6554], ["O", 0.8776, 0.4769, 0.3319], ["O", 0.8818, 0.9865, 0.3544], ["O", 0.3377, 0.7763, 0.3376], ["O", 0.9443, 0.2031, 0.7156], ["Hf", 0.3546, 0.2346, 0.5055], ["O", 0.0563, 0.3722, 0.4463], ["O", 0.0319, 0.8734, 0.8331], ["Si", 0.6679, 0.5957, 0.6507], ["Si", 0.0421, 0.5152, 0.3138], ["Hf", 0.4559, 0.3691, 0.2971], ["O", 0.0047, 0.2284, 0.53], ["O", 0.8923, 0.5307, 0.5719], ["O", 0.2508, 0.9191, 0.2832], ["Hf", 0.1477, 0.2929, 0.8622], ["Si", 0.2746, 0.0913, 0.7616], ["O", 0.9477, 0.2348, 0.3523], ["O", 0.4334, 0.8648, 0.7921], ["O", 0.1811, 0.7078, 0.8226], ["O", 0.931, 0.1137, 0.2673], ["Si", 0.0035, 0.3289, 0.7537], ["Si", 0.9, 0.1079, 0.3912], ["O", 0.0988, 0.4763, 0.5835], ["O", 0.0324, 0.3965, 0.2778], ["O", 0.8571, 0.4212, 0.8695], ["Si", 0.3301, 0.7227, 0.8186], ["O", 0.562, 0.6295, 0.6252], ["O", 0.5838, 0.5759, 0.272], ["Si", 0.6393, 0.1093, 0.3967], ["O", 0.6199, 0.3436, 0.2875], ["O", 0.647, 0.3267, 0.7099], ["Hf", 0.4752, 0.5375, 0.7482], ["Si", 0.5829, 0.1475, 0.5031], ["O", 0.3216, 0.1691, 0.3057], ["O", 0.7976, 0.8384, 0.2725], ["Si", 0.0711, 0.2563, 0.4751], ["Si", 0.6476, 0.0638, 0.6404], ["O", 0.0304, 0.8903, 0.4557], ["O", 0.7022, 0.303, 0.5107], ["Si", 0.8539, 0.5434, 0.3895], ["O", 0.6802, 0.7032, 0.3546], ["O", 0.0971, 0.3088, 0.794], ["Hf", 0.7386, 0.4883, 0.5279], ["O", 0.5805, 0.0217, 0.6961], ["O", 0.7837, 0.2378, 0.28], ["Si", 0.2633, 0.7861, 0.2869], ["O", 0.341, 0.5304, 0.6965], ["O", 0.7782, 0.8173, 0.4389], ["O", 0.0849, 0.1038, 0.8872], ["O", 0.5569, 0.9992, 0.3531], ["Si", 0.7284, 0.3187, 0.3135], ["O", 0.2148, 0.6338, 0.4529], ["O", 0.5521, 0.1115, 0.4429], ["O", 0.6945, 0.4693, 0.396], ["Si", 0.4565, 0.5898, 0.8666], ["O", 0.6405, 0.5928, 0.7102], ["Si", 0.0876, 0.5133, 0.4245], ["O", 0.5622, 0.6228, 0.9125], ["O", 0.664, 0.457, 0.6294], ["O", 0.2703, 0.7326, 0.7083], ["Hf", 0.06, 0.7551, 0.7877], ["O", 0.062, 0.9838, 0.2915], ["O", 0.8802, 0.3337, 0.7818], ["O", 0.3779, 0.817, 0.5244], ["O", 0.819, 0.7228, 0.6402], ["O", 0.8327, 0.637, 0.4799], ["O", 0.2476, 0.8728, 0.4554], ["O", 0.6593, 0.3449, 0.8055], ["O", 0.9436, 0.5113, 0.4274], ["O", 0.8955, 0.5745, 0.7885], ["O", 0.5433, 0.9347, 0.6066], ["O", 0.4398, 0.2297, 0.6483], ["O", 0.3218, 0.3789, 0.2531], ["O", 0.6037, 0.5454, 0.5433], ["Si", 0.2093, 0.0156, 0.3146], ["O", 0.1193, 0.5247, 0.3648], ["O", 0.3117, 0.601, 0.7795], ["Si", 0.6015, 0.3023, 0.6512], ["Si", 0.6368, 0.7303, 0.4089], ["Si", 0.182, 0.9585, 0.4329], ["H", 0.4214, 0.7653, 0.2478], ["H", 0.2352, 0.2991, 0.2486], ["H", 0.8942, 0.6748, 0.2463], ["H", 0.7446, 0.5668, 0.247], ["H", 0.6481, 0.7038, 0.9088], ["H", 0.7978, 0.4312, 0.8924], ["H", 0.9797, 0.3787, 0.8941], ["H", 0.2977, 0.0469, 0.9162]]}, "structure_after_r2scan": {"lattice_angstrom": [[11.424, 0.0, 0.0], [-5.712, 9.894, 0.0], [0.0, 0.0, 26.677]], "sites_fractional": [["W", 0.2074, 0.7679, 0.0798], ["Se", 0.8733, 0.4345, 0.017], ["Se", 0.8744, 0.4346, 0.1424], ["W", 0.3741, 0.1018, 0.0798], ["Se", 0.0404, 0.7677, 0.0173], ["Se", 0.0406, 0.7675, 0.1427], ["W", 0.2075, 0.2685, 0.0801], ["Se", 0.8743, 0.9349, 0.0172], ["Se", 0.874, 0.9344, 0.1426], ["W", 0.3731, 0.6007, 0.0795], ["Se", 0.0405, 0.2668, 0.0173], ["Se", 0.0406, 0.2685, 0.1426], ["W", 0.5406, 0.9359, 0.0801], ["Se", 0.2069, 0.6012, 0.0167], ["Se", 0.2056, 0.5994, 0.1419], ["W", 0.5401, 0.4351, 0.0794], ["Se", 0.207, 0.1015, 0.0175], ["Se", 0.2074, 0.1015, 0.1427], ["W", 0.7077, 0.7683, 0.0798], ["Se", 0.3727, 0.4339, 0.017], ["Se", 0.3746, 0.4358, 0.1423], ["W", 0.8739, 0.1011, 0.0801], ["Se", 0.5406, 0.7695, 0.0178], ["Se", 0.5403, 0.7678, 0.1423], ["W", 0.7075, 0.2682, 0.0799], ["Se", 0.3739, 0.9349, 0.0172], ["Se", 0.3736, 0.936, 0.1423], ["W", 0.8738, 0.6011, 0.0799], ["Se", 0.5409, 0.2683, 0.0171], ["Se", 0.5405, 0.2688, 0.1424], ["W", 0.0404, 0.9343, 0.08], ["Se", 0.7079, 0.6016, 0.0171], ["Se", 0.7067, 0.6014, 0.1421], ["W", 0.04, 0.434, 0.0793], ["Se", 0.7077, 0.1017, 0.0174], ["Se", 0.7074, 0.1018, 0.1428], ["Hf", 0.3865, 0.9047, 0.7247], ["O", 0.34, 0.7663, 0.2368], ["O", 0.5517, 0.7408, 0.5428], ["O", 0.75, 0.0637, 0.4138], ["O", 0.685, 0.2311, 0.3666], ["Si", 0.2364, 0.5589, 0.7188], ["Si", 0.0359, 0.563, 0.5738], ["O", 0.6082, 0.0084, 0.5184], ["Si", 0.9251, 0.8293, 0.6626], ["Hf", 0.1535, 0.3216, 0.5699], ["Si", 0.4863, 0.8167, 0.3456], ["O", 0.5459, 0.7721, 0.2981], ["O", 0.057, 0.8917, 0.6229], ["Si", 0.9235, 0.0988, 0.6646], ["O", 0.545, 0.5647, 0.4339], ["O", 0.4386, 0.3712, 0.3678], ["O", 0.4238, 0.1095, 0.7566], ["Si", 0.8099, 0.4013, 0.8081], ["O", 0.2172, 0.2957, 0.4899], ["O", 0.1767, 0.9469, 0.3707], ["Si", 0.9061, 0.956, 0.2932], ["O", 0.9015, 0.6838, 0.3856], ["O", 0.2024, 0.1075, 0.7132], ["O", 0.3188, 0.4102, 0.8691], ["O", 0.1011, 0.6344, 0.2836], ["Si", 0.5406, 0.4282, 0.414], ["O", 0.076, 0.4506, 0.7205], ["O", 0.1055, 0.6667, 0.527], ["O", 0.442, 0.118, 0.5282], ["O", 0.5267, 0.7704, 0.3977], ["O", 0.2487, 0.087, 0.4538], ["O", 0.2128, 0.9034, 0.7582], ["O", 0.9044, 0.9493, 0.6821], ["O", 0.5226, 0.5945, 0.8159], ["O", 0.2712, 0.9286, 0.6596], ["O", 0.4418, 0.3355, 0.761], ["Hf", 0.2313, 0.1018, 0.6392], ["O", 0.3418, 0.4831, 0.5618], ["O", 0.2533, 0.1973, 0.5742], ["O", 0.0673, 0.1749, 0.6337], ["Si", 0.6396, 0.699, 0.294], ["O", 0.089, 0.666, 0.6235], ["O", 0.7862, 0.0652, 0.6348], ["Si", 0.2306, 0.7331, 0.4882], ["Si", 0.8763, 0.7437, 0.4393], ["O", 0.1995, 0.9529, 0.8972], ["Si", 0.502, 0.5863, 0.5639], ["O", 0.6415, 0.1879, 0.6244], ["O", 0.9985, 0.113, 0.431], ["O", 0.8348, 0.573, 0.2466], ["Si", 0.5157, 0.8627, 0.5457], ["O", 0.3678, 0.6663, 0.8665], ["O", 0.0278, 0.3369, 0.8959], ["Si", 0.1159, 0.9918, 0.8583], ["O", 0.5104, 0.3418, 0.4651], ["Si", 0.5411, 0.2733, 0.7586], ["Si", 0.9104, 0.216, 0.2896], ["O", 0.0078, 0.7699, 0.6992], ["O", 0.2187, 0.0979, 0.8142], ["Si", 0.1225, 0.8002, 0.6512], ["O", 0.8684, 0.453, 0.3304], ["O", 0.8672, 0.9635, 0.3517], ["O", 0.3268, 0.7558, 0.3357], ["O", 0.9271, 0.1825, 0.7136], ["Hf", 0.3461, 0.216, 0.5044], ["O", 0.0447, 0.3514, 0.4451], ["O", 0.0136, 0.8509, 0.8289], ["Si", 0.65, 0.573, 0.6505], ["Si", 0.0322, 0.4919, 0.3107], ["Hf", 0.4412, 0.3477, 0.295], ["O", 0.9937, 0.2035, 0.5273], ["O", 0.8761, 0.5072, 0.5682], ["O", 0.2352, 0.8955, 0.2818], ["Hf", 0.1274, 0.2735, 0.8606], ["Si", 0.259, 0.0648, 0.7605], ["O", 0.9348, 0.2126, 0.3495], ["O", 0.4162, 0.8408, 0.789], ["O", 0.1625, 0.6829, 0.8182], ["O", 0.9166, 0.0904, 0.2646], ["Si", 0.9902, 0.3087, 0.7518], ["Si", 0.8879, 0.0861, 0.3882], ["O", 0.0826, 0.4522, 0.5811], ["O", 0.0193, 0.3725, 0.2746], ["O", 0.8461, 0.4098, 0.8678], ["Si", 0.3123, 0.6991, 0.816], ["O", 0.545, 0.6054, 0.6233], ["O", 0.5701, 0.5528, 0.2692], ["Si", 0.6284, 0.0875, 0.3943], ["O", 0.6087, 0.3249, 0.2867], ["O", 0.6327, 0.3023, 0.7094], ["Hf", 0.4584, 0.5123, 0.75], ["Si", 0.5728, 0.1256, 0.5003], ["O", 0.3126, 0.1471, 0.3027], ["O", 0.7852, 0.8159, 0.2699], ["Si", 0.0605, 0.2343, 0.4721], ["Si", 0.6329, 0.0425, 0.6383], ["O", 0.0191, 0.8702, 0.4534], ["O", 0.6942, 0.2806, 0.507], ["Si", 0.8461, 0.5233, 0.3863], ["O", 0.6679, 0.6788, 0.3518], ["O", 0.0861, 0.2882, 0.7907], ["Hf", 0.7236, 0.4645, 0.5231], ["O", 0.5655, 0.9989, 0.6937], ["O", 0.7692, 0.2144, 0.2781], ["Si", 0.2535, 0.766, 0.2847], ["O", 0.3263, 0.4998, 0.6955], ["O", 0.7668, 0.7957, 0.4358], ["O", 0.0568, 0.081, 0.8816], ["O", 0.5482, 0.9779, 0.3505], ["Si", 0.7162, 0.297, 0.3116], ["O", 0.2068, 0.612, 0.4499], ["O", 0.5385, 0.0867, 0.4405], ["O", 0.687, 0.4493, 0.3947], ["Si", 0.4362, 0.568, 0.8675], ["O", 0.6222, 0.5724, 0.7099], ["Si", 0.0785, 0.4918, 0.4214], ["O", 0.5312, 0.6016, 0.9164], ["O", 0.6485, 0.4353, 0.6299], ["O", 0.2641, 0.7089, 0.7034], ["Hf", 0.0409, 0.7318, 0.7849], ["O", 0.0504, 0.9647, 0.29], ["O", 0.8699, 0.3154, 0.7813], ["O", 0.3653, 0.7951, 0.5219], ["O", 0.8007, 0.7008, 0.6389], ["O", 0.8213, 0.6177, 0.4777], ["O", 0.2342, 0.8491, 0.4528], ["O", 0.6447, 0.3178, 0.8048], ["O", 0.9371, 0.4948, 0.425], ["O", 0.8761, 0.5515, 0.7844], ["O", 0.5295, 0.9134, 0.6041], ["O", 0.4254, 0.2068, 0.6481], ["O", 0.2979, 0.3623, 0.2595], ["O", 0.5882, 0.5193, 0.5417], ["Si", 0.1973, 0.9951, 0.3122], ["O", 0.1092, 0.4995, 0.3619], ["O", 0.2988, 0.5788, 0.7768], ["Si", 0.5875, 0.2803, 0.6508], ["Si", 0.6253, 0.7078, 0.4058], ["Si", 0.1712, 0.9381, 0.4309], ["H", 0.4108, 0.7456, 0.2434], ["H", 0.2105, 0.2892, 0.2502], ["H", 0.8894, 0.6694, 0.2423], ["H", 0.7426, 0.5557, 0.2485], ["H", 0.5765, 0.693, 0.9287], ["H", 0.7892, 0.4211, 0.8916], ["H", 0.9631, 0.3681, 0.8921], ["H", 0.2314, 0.0037, 0.9279]]}, "definitions": "The barrier for holes is the channel's valence edge less the insulator's, and that for electrons is the insulator's conduction edge less the channel's. By our own rule, the glass's valence edge passes over one filled level for every 20 anions, which in oxides usually puts it 0.2 to 0.7 eV under the highest, and with nitrogen can put it further. Its conduction edge passes over up to as many empty levels that are spread over fewer than ten atoms.", "run_times": ["r²SCAN and HSE06 on the channel in our DFT code, 2 runs (3 to 12 atoms): 24 to 45 s each on 16 vCPUs (AMD EPYC, Intel Xeon).", "melt, quench and vibrations of the glass with PET-MAD, 6 runs (105 atoms): 878 to 936 s each on 4 vCPUs (Intel Xeon).", "r²SCAN relaxation of the glass in our DFT code, 6 runs (105 atoms): 92 to 231 s each on 16 vCPUs (AMD EPYC, Intel Xeon).", "levels of the glass in our DFT code, once with HSE06 and twice with dielectric-dependent PBE0, 6 runs (105 atoms): 227 to 608 s each on 16 vCPUs (AMD EPYC, Intel Xeon).", "melt and quench of the film with PET-MAD, 16 runs (147 atoms): 2,229 to 2,864 s each on 4 vCPUs (AMD EPYC).", "relaxation of the sheet on the film with PET-MAD and D3, 16 runs (183 atoms): 374 to 1,262 s each on 4 vCPUs (AMD EPYC).", "r²SCAN+rVV10 relaxation of the stack in our DFT code, 16 runs (183 atoms): 107 to 355 s each on 16 vCPUs (AMD EPYC, Intel Xeon)."]}